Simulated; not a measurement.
{"formula": "Cs2AuF6", "space_group": "C2/m", "property": "altermagnetism and spin splitting", "method": {"name": "r²SCAN", "program": "dft", "known_error": "Its classing of a given order agreed with a second analysis for all 137 antiferromagnets in our tests, so it is as sure as the calculated order and structure."}, "notes": ["In the calculated order, spins are opposed in all of the Au–Au pairs at 5.01 Å and in none at 6.17 Å. The real crystal's pattern can be another.", "The values leave out spin–orbit coupling.", "The remaining notes are on the crystal's structure and ground state.", "r²SCAN can choose the wrong magnetic order, or give one to a crystal that really has none."], "caution": "The crystal's structure or ground state is in some doubt; see the notes after the results.", "structure": {"cell": {"a": 11.167, "b": 6.166, "c": 5.008, "beta": 89.84}, "sites": [["Cs", "4i", 0.3285, 0, 0.7084], ["Au", "2a", 0, 0, 0], ["F", "4i", 0.1686, 0, 0.2138], ["F", "8j", 0.0699, 0.2273, 0.7801]], "relaxed_in": "r²SCAN", "starting_structure": "a calculated one from the Alexandria database"}, "values": {"is_altermagnet": false, "largest_spin_moment_within_a_sphere_μB": 0.39}, "ground_state": {"method": "r²SCAN", "program": "dft", "energy_above_hull_meV_per_atom": 0, "magnetic_order": "antiferromagnetic"}, "notes_on_the_results": {"notes": ["It isn't an altermagnet, since a translation takes one spin's atoms to the other's, which makes the two spins' bands the same at every k-point. None of the orders that were searched is one.", "The remaining notes are on the crystal's structure and ground state.", "Without a U, the gap in r²SCAN of a compound with moments on an open d shell can be several times too narrow."]}}